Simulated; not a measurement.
{"material": "amorphous Si₆₄Ca₂₆B₁₀ oxynitride with 39% N", "family": "silicate glasses and oxynitrides", "design": {"base": "Si", "second": "B", "second_percent": 10, "third": "Ca", "third_percent": 26, "fourth": null, "fourth_percent": 0, "nitrogen": 39}, "nominal_atomic_percent": {"B": 4.14, "Ca": 10.77, "N": 22.85, "O": 35.73, "Si": 26.51}, "method": "One cell of this glass, which learned potentials quenched from the melt and DFT then relaxed. One cell's values scatter about the glass's. Springs kept the hot anions from pairing. So fast a quench leaves more disorder than a real glass has, and the composition may really crystallise or unmix. VASP then calculated the cells in r²SCAN+rVV10 at one k-point, without spin. A cell counts as relaxed if no force is over 0.15 eV/Å. A learned potential proposes how the ions follow a strain or a field, and directions in which it slides are pinned. That can leave one cell's modulus a fifth too high. The moduli are Voigt's averages, an upper bound. Neighbours are counted within 1.32 times the cation's usual distance to its three nearest anions, and their means are over the cations. The mean bond length averages each kind of bond's median. The formation energy is from the elements' crystals and molecules, whose runs had their own cutoff and k-meshes, with no correction. The electrons' responses are plain r²SCAN's. The spectrum is of independent electrons on a finer mesh, with the empty bands raised by HSE06's shift. Tauc's line is fitted where α is 30,000 to 200,000 per cm, and no gap is given where it ends well below the cells' lowest transitions. The index is at 633 nm, from ε∞ in a finite field, with that spectrum's dispersion.", "check_against_measurements": {"summary": "Against measurements on dense films and bulk glasses of oxides and oxynitrides, this method's mean error, and its root-mean-square error in a change, were: density 1% low and 5% (45 cases); Young's modulus 18% low and 21% (29 cases); index 1% high and 3% (34 cases); dielectric constant κ 3% low and 37% (76 cases); Tauc gap 13% low and 23% (31 cases, and 1 with no value). Over amorphous materials of all sorts, they were 1% high and 2% for 50 bond lengths, and 1% high and 13% for 53 coordination numbers. No formation energy or thermal conductivity was compared.", "properties": {"density": {"bar": "met", "least_change_taken_as_resolved": "12%"}, "Young's modulus": {"bar": "missed, with an error in a change of 21% (23% among films), against a bar of 11% and 64% for predicting no change", "least_change_taken_as_resolved": "26%"}, "refractive index": {"bar": "missed, with an error in a change of 4.1% among films, against a bar of 3.5% and 19% for predicting no change", "least_change_taken_as_resolved": "7%"}, "dielectric constant κ": {"bar": "missed, with an error in a change of 37% (45% among films), against a bar of 15% and 90% for predicting no change", "least_change_taken_as_resolved": "45%"}, "Tauc gap": {"bar": "missed, with an error in a change of 23%, against a bar of 9% and 39% for predicting no change", "least_change_taken_as_resolved": "26%"}, "mean bond length": {"bar": "missed, with an error in a change of 2.7% among films, against a bar of 2% and 22% for predicting no change", "least_change_taken_as_resolved": "4%"}, "mean coordination number": {"bar": "missed, with an error in a change of 13% (15% among films), against a bar of 10% and 69% for predicting no change", "least_change_taken_as_resolved": "17%"}}}, "atoms_in_the_cell": {"B": 4, "Ca": 10, "N": 22, "O": 35, "Si": 26}, "density_g_per_cm3": 2.881, "youngs_modulus_gpa": 139.165, "mean_coordination": 4.45, "mean_bond_length_angstrom": 1.914, "formation_energy_ev_per_atom": -2.304, "bulk_modulus_gpa": 91.311, "shear_modulus_gpa": 55.845, "failures": [], "structure_from_the_learned_potential": {"cubic_cell_side_angstrom": 10.576, "positions_angstrom": {"B": [[0.431, 9.741, 8.813], [4.555, 0.165, 5.808], [1.871, 4.774, 1.326], [9.894, 3.415, 8.203]], "Ca": [[0.291, 0.616, 1.296], [7.593, 4.873, 6.766], [7.688, 3.255, 3.653], [4.625, 1.509, 8.948], [8.373, 9.38, 10.118], [0.698, 7.728, 1.144], [6.84, 7.779, 4.428], [9.135, 4.489, 0.328], [1.983, 3.379, 6.5], [0.463, 4.326, 3.593]], "N": [[5.45, 0.45, 7.061], [6.636, 1.588, 2.397], [9.273, 4.641, 8.422], [3.367, 2.664, 4.652], [0.619, 0.983, 6.156], [5.403, 0.53, 4.719], [9.805, 10.005, 7.919], [9.727, 7.46, 3.109], [3.412, 1.309, 1.931], [1.876, 4.778, 10.424], [1.789, 9.752, 8.256], [3.792, 9.794, 10.483], [8.167, 0.739, 5.892], [7.344, 8.943, 8.067], [8.847, 8.692, 5.505], [4.967, 9.737, 2.184], [6.361, 0.23, 10.429], [5.877, 3.932, 8.574], [6.322, 2.959, 5.602], [4.39, 8.545, 8.062], [2.573, 3.658, 2.004], [10.05, 10.253, 3.916]], "O": [[7.344, 2.895, 0.116], [0.18, 9.493, 10.125], [6.094, 8.032, 0.368], [0.112, 2.787, 0.391], [0.713, 3.208, 8.435], [8.758, 0.69, 0.83], [2.484, 7.523, 9.885], [8.021, 5.748, 4.632], [7.306, 9.847, 3.582], [4.12, 4.229, 6.47], [5.547, 6.235, 7.107], [4.692, 6.461, 2.106], [2.682, 6.116, 3.897], [1.943, 9.543, 1.962], [0.998, 6.133, 8.285], [9.329, 7.2, 7.579], [9.037, 4.759, 2.507], [5.652, 8.664, 6.057], [1.286, 1.595, 3.381], [9.23, 2.292, 7.731], [9.764, 2.483, 4.362], [1.093, 5.654, 1.921], [3.56, 5.45, 8.622], [6.43, 5.348, 0.348], [3.24, 10.334, 5.838], [1.011, 7.98, 5.05], [1.005, 5.274, 5.562], [4.834, 6.995, 4.764], [5.044, 4.597, 3.902], [9.713, 6.669, 10.188], [2.852, 1.616, 7.574], [2.965, 7.029, 6.403], [2.567, 2.23, 10.14], [7.281, 6.76, 2.342], [4.805, 3.199, 0.326]], "Si": [[6.118, 3.894, 10.213], [8.769, 8.706, 7.249], [9.978, 6.182, 8.666], [3.424, 2.649, 0.91], [3.356, 10.176, 1.606], [0.147, 1.183, 4.482], [5.843, 9.37, 7.56], [4.815, 4.927, 7.783], [2.759, 2.291, 3.193], [4.755, 3.486, 5.11], [4.27, 6.014, 3.633], [6.483, 1.304, 5.903], [2.134, 0.332, 6.956], [1.871, 6.595, 5.276], [5.429, 9.577, 0.493], [4.543, 7.477, 6.487], [5.951, 0.247, 3.129], [8.644, 6.181, 3.175], [8.485, 10.166, 4.66], [1.267, 3.232, 9.973], [6.079, 6.656, 1.264], [10.198, 8.455, 4.365], [2.235, 6.014, 9.304], [9.605, 0.877, 6.99], [7.269, 1.309, 0.845], [3.117, 8.914, 9.136]]}}, "structure_relaxed_by_dft": {"cubic_cell_side_angstrom": 10.558, "positions_angstrom": {"B": [[0.43, 9.737, 8.81], [4.532, 0.163, 5.796], [1.892, 4.768, 1.332], [9.866, 3.411, 8.202]], "Ca": [[0.287, 0.62, 1.316], [7.61, 4.823, 6.739], [7.631, 3.276, 3.614], [4.596, 1.502, 8.937], [8.368, 9.388, 10.074], [0.7, 7.715, 1.149], [6.843, 7.751, 4.458], [9.123, 4.515, 0.323], [1.97, 3.404, 6.525], [0.446, 4.291, 3.567]], "N": [[5.436, 0.444, 7.055], [6.624, 1.569, 2.388], [9.271, 4.653, 8.4], [3.335, 2.67, 4.68], [0.598, 0.994, 6.15], [5.381, 0.534, 4.709], [9.769, 10.014, 7.934], [9.698, 7.46, 3.088], [3.408, 1.3, 1.955], [1.909, 4.752, 10.405], [1.778, 9.734, 8.235], [3.772, 9.774, 10.469], [8.144, 0.732, 5.892], [7.332, 8.901, 8.041], [8.846, 8.682, 5.496], [4.962, 9.707, 2.176], [6.347, 0.228, 10.396], [5.917, 3.93, 8.54], [6.299, 2.956, 5.588], [4.382, 8.514, 8.052], [2.607, 3.66, 2.008], [10.031, 10.243, 3.895]], "O": [[7.353, 2.885, 0.121], [0.192, 9.498, 10.129], [6.074, 8.007, 0.346], [0.104, 2.806, 0.436], [0.696, 3.161, 8.451], [8.746, 0.672, 0.823], [2.451, 7.515, 9.866], [8.014, 5.741, 4.626], [7.286, 9.815, 3.585], [4.104, 4.231, 6.486], [5.565, 6.225, 7.053], [4.658, 6.429, 2.068], [2.664, 6.099, 3.882], [1.934, 9.526, 1.994], [1.05, 6.057, 8.238], [9.402, 7.228, 7.566], [9.009, 4.757, 2.491], [5.629, 8.66, 6.038], [1.259, 1.642, 3.382], [9.179, 2.305, 7.721], [9.699, 2.482, 4.35], [1.074, 5.629, 1.907], [3.638, 5.496, 8.656], [6.433, 5.328, 0.348], [3.214, 10.315, 5.826], [1.019, 7.974, 5.019], [0.969, 5.265, 5.537], [4.816, 7.007, 4.721], [5.028, 4.592, 3.898], [9.767, 6.654, 10.16], [2.839, 1.616, 7.57], [2.958, 7.0, 6.383], [2.548, 2.185, 10.152], [7.241, 6.747, 2.352], [4.807, 3.165, 0.289]], "Si": [[6.128, 3.875, 10.183], [8.767, 8.696, 7.233], [10.013, 6.174, 8.632], [3.434, 2.63, 0.921], [3.35, 10.148, 1.618], [0.123, 1.193, 4.474], [5.83, 9.349, 7.548], [4.842, 4.933, 7.772], [2.758, 2.299, 3.206], [4.731, 3.487, 5.117], [4.251, 6.004, 3.606], [6.462, 1.301, 5.894], [2.112, 0.336, 6.939], [1.853, 6.579, 5.258], [5.415, 9.557, 0.486], [4.534, 7.459, 6.458], [5.939, 0.232, 3.129], [8.626, 6.18, 3.162], [8.468, 10.153, 4.655], [1.267, 3.213, 9.982], [6.059, 6.641, 1.251], [10.183, 8.449, 4.341], [2.262, 5.99, 9.297], [9.568, 0.888, 6.989], [7.258, 1.301, 0.839], [3.102, 8.898, 9.117]]}}, "run_times": ["melt and quench on the learned potential PET-MAD-S 1.6 (with VASP's single points, to correct its pressure), 6 runs (96 to 104 atoms): 6,966 to 10,180 s each on 4 vCPUs (AMD EPYC).", "r²SCAN+rVV10 relaxation in VASP, 6 runs (96 to 104 atoms): 192 to 731 s each on 16 vCPUs (AMD EPYC, Intel Xeon).", "r²SCAN response to a field in VASP, 4 runs (96 to 97 atoms): 684 to 1,124 s each on 16 vCPUs (AMD EPYC, Intel Xeon).", "r²SCAN+rVV10 force constants in VASP, 4 runs (96 to 97 atoms): 311 to 598 s each on 16 vCPUs (AMD EPYC).", "r²SCAN+rVV10 elastic constants in VASP, 6 runs (96 to 104 atoms): 444 to 1,217 s each on 16 vCPUs (AMD EPYC, Intel Xeon).", "HSE06 levels in VASP, 4 runs (96 to 97 atoms): 87 to 188 s each on 16 vCPUs (AMD EPYC).", "r²SCAN optical spectrum in VASP, 4 runs (96 to 97 atoms): 452 to 714 s each on 16 vCPUs (AMD EPYC, Intel Xeon)."]}